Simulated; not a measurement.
{"formula": "LuCuS2", "space_group": "P3m1", "property": "Raman spectrum", "method": {"name": "harmonic modes at Γ, from force constants, Born charges and Raman tensors by perturbation theory in r²SCAN, with Placzek's formula for a powder's areas at 532 nm and 300 K, off resonance", "program": "The DFT code, with our own scripts for the modes, their symmetries and their areas", "known_error": "In our tests on 40 insulators, half of 110 measured Raman lines were met within 1.4%, and nine in ten within 7%; the line of largest area was the one that is measured strongest in 8 of 10 crystals (whose spectra we took from memory), and no efficiency was set against a measured one."}, "notes": ["Strongest means of largest area. Widths aren't calculated, and a narrow line may stand taller.", "Only a few kinds of bond are examined in naming a mode's motion, so it may also stretch others.", "Copper's filled 3d levels lie too high in r²SCAN, which often makes the gap far too narrow, so the electrons' response may be several times too large.", "Stability away from Γ wasn't calculated.", "The remaining notes are on the crystal's structure and ground state.", "r²SCAN puts Cu's and Ag's filled d levels too high, so such a compound's gap is typically 0.6 to 1.1 eV too narrow, and can close."], "caution": "Some of these results are doubtful; see the notes after them.", "values": {"lines_allowed_by_symmetry": 6, "strongest_line_cm-1": 81, "strongest_line_percent_of_area": 34, "strongest_line_efficiency_1e-9_per_cm_per_sr": 1500, "total_efficiency_1e-9_per_cm_per_sr": 4300, "lines": [{"frequency_cm-1": 81, "symmetry": "E", "area_percent_of_strongest": 100, "kinetic_energy_and_motion": "Cu 69%, Lu 26%"}, {"frequency_cm-1": 154, "symmetry": "A1", "area_percent_of_strongest": 32, "kinetic_energy_and_motion": "Cu 75%, Lu 23%"}, {"frequency_cm-1": 205, "symmetry": "E", "area_percent_of_strongest": 68, "kinetic_energy_and_motion": "S 79%, Lu 15%; stretches Cu–S"}, {"frequency_cm-1": 238, "symmetry": "A1", "area_percent_of_strongest": 19, "kinetic_energy_and_motion": "S 82%, Lu 17%"}, {"frequency_cm-1": 246, "symmetry": "E", "area_percent_of_strongest": 2, "kinetic_energy_and_motion": "S 95%; stretches Cu–S"}, {"frequency_cm-1": 347, "symmetry": "A1", "area_percent_of_strongest": 75, "kinetic_energy_and_motion": "S 95%; stretches Cu–S"}], "optical_modes_by_where_symmetry_allows_them": {"Raman and infrared": "3A1 + 3E"}, "mean_electronic_permittivity": 7.68}, "structure": {"cell": {"a": 3.839, "c": 6.069}, "sites": [["Lu", "1a", 0, 0, 0], ["Cu", "1b", "1/3", "2/3", 0.3935], ["S", "1b", "1/3", "2/3", 0.7696], ["S", "1c", "2/3", "1/3", 0.267]], "relaxed_in": "r²SCAN", "starting_structure": "a calculated one from the Materials Project"}, "ground_state": {"method": "r²SCAN", "program": "dft", "energy_above_hull_meV_per_atom": 0, "magnetic_order": "none"}, "notes_on_the_results": {"notes": ["The line at 347 cm⁻¹ is 75% as strong as the strongest, so the calculation's error could make them change places.", "For the three strongest lines, the sites with at least 15% of the kinetic energy are: Cu (69%) and Lu (26%) in the E line at 81 cm⁻¹; S1 (84%) in the A1 line at 347 cm⁻¹; S1 (42%), S2 (37%) and Lu (15%) in the E line at 205 cm⁻¹. An element's sites are numbered in the structure's order.", "With a least direct gap of only 2.30 eV in r²SCAN, the Raman strengths are rough, and in our test a gap of 1.2 eV gave ZnO the wrong strongest line. They grow fast as a gap narrows, so any error in the gap shows in them, and a laser of 2.33 eV that is near the real gap, or above it, gives other strengths, by resonance.", "Polar modes are given at their transverse frequencies, with only the Raman area that is scattered within about 15 cm⁻¹ of those. Their longitudinal and oblique waves scatter at other frequencies, up to 360 cm⁻¹, and are left out of the lines, the total and the shares."]}, "run_times": {"this_property": ["r²SCAN DFPT Γ-point phonons, permittivity and Born charges with their ground state (4 atoms, 240 k-points, further k-points of its own for the field's response): 53 s on 4 vCPUs (AMD EPYC).", "r²SCAN DFPT Raman tensors and χ⁽²⁾ with their ground state (4 atoms, 144 k-points, 847-point k-mesh for the density and further k-points of its own for the field's response): 87 s on 16 vCPUs (AMD EPYC).", "Together these used 27 vCPU-minutes."]}}